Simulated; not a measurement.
{"formula": "NiP2S6", "space_group": "C2", "property": "spin–orbit splittings at the band edges", "method": {"name": "r²SCAN with spin–orbit coupling", "program": "dft", "known_error": "In our tests on 11 semiconductors with no atom heavier than tellurium, r²SCAN's split-off energies were typically 5% under the measured ones (in Carrier and Wei, arXiv:cond-mat/0403409), while its gaps are usually too narrow, and its spin splittings have had only one test against measurement (Sakano et al., arXiv:1205.3005)."}, "notes": ["The bands, and so the gap, were made self-consistent with spin–orbit coupling, with no atom moved.", "Coordinates of k are in the reciprocal axes of the conventional cell."], "caution": "The crystal's structure or ground state is in some doubt; see the notes after the results.", "structure": {"cell": {"a": 5.728, "b": 9.926, "c": 6.596, "beta": 106.27}, "sites": [["Ni", "2a", 0, 0, 0], ["P", "4c", 0.0551, 0.3331, 0.1691], ["S", "4c", 0.2288, 0.1539, 0.2425], ["S", "4c", 0.2325, 0.8471, 0.24], ["S", "4c", 0.23, 0.9988, 0.7608]], "relaxed_in": "r²SCAN+rVV10", "starting_structure": "a calculated one from the Alexandria database"}, "values": {"r²SCAN_gap_without_the_coupling_eV": 0.39, "r²SCAN_gap_with_the_coupling_eV": 0.38, "valence_top_at": "near k = (0.29, 1, 0.21)", "conduction_bottom_at": "near k = (0.33, 0, −0.26)", "valence_spin_splitting_meV": 8, "conduction_spin_splitting_meV": 11}, "ground_state": {"method": "r²SCAN+rVV10", "program": "dft", "energy_above_hull_meV_per_atom": 104, "magnetic_order": "none"}, "notes_on_the_results": {"notes": ["Without the coupling, neither edge is a threefold level that lies clear of the other bands, so no split-off energy is given.", "Spins at the valence edge: the band's two branches lie 7.9 meV apart. The edge is a valley away from the k-points at which time reversal makes them meet, so it has no linear coefficient.", "Spins at the conduction edge: the band's two branches lie 11 meV apart, with their spins roughly along [2 0 1]. The edge is a valley away from the k-points at which time reversal makes them meet, so it has no linear coefficient.", "The remaining notes are on the crystal's structure and ground state.", "In r²SCAN+rVV10, a gap as narrow as this crystal's is often half the real one, or less."]}, "run_times": {"this_property": ["r²SCAN single point, 2 runs (9 atoms): 8 s (48 k-points) and 19 s (245 k-points) on 4 vCPUs (AMD EPYC).", "r²SCAN single point with band energies (9 atoms, 180 k-points, bands at 207 k-points): 7 s on 16 vCPUs (AMD EPYC).", "r²SCAN single point with band energies, 2 runs (9 atoms, 180 k-points): 18 s (bands at 30 k-points) and 19 s (bands at 54 k-points) on 4 vCPUs (AMD EPYC).", "r²SCAN+SOC single point with band energies (9 atoms, 100 k-points, with a search for the band edges over many further k-points): 27 s on 16 vCPUs (AMD EPYC).", "Together these used 13 vCPU-minutes."]}}